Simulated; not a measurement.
{"formula": "Na2Ga2GeS6", "space_group": "Fdd2", "property": "Pockels effect", "method": {"name": "r²SCAN perturbation theory for χ⁽²⁾, the Raman tensors, the Born charges and the vibrations at Γ, in a clamped cell at 0 K and at low optical frequency", "program": "The DFT code, with our own scripts for combining those by Veithen, Gonze and Ghosez's formula", "known_error": "In our tests on ten bulk crystals with gaps over 1.5 eV in r²SCAN, a main entry was typically 16% from the measured one and 0.6 to 1.3 times it, but three or four times off against films of AlN and GaN, and other entries were rougher."}, "notes": ["r is in Voigt's notation, with x, y and z along a, b and c. Symmetry gives the entries that aren't listed, and all change sign in the inverted crystal.", "Each largest value is over all polarisations of the light and directions of the field. The field's sense, which isn't given, is the one that makes r positive, and its parts' signs follow that.", "A field E changes the refractive index n by −n³rE/2.", "The remaining notes are on the crystal's structure and ground state.", "The gap in r²SCAN is typically 20 to 30% too narrow, by our tests."], "structure": {"cell": {"a": 12.588, "b": 22.667, "c": 7.322}, "sites": [["Na", "16b", 0.0834, 0.2049, 0], ["Ga", "16b", 0.1092, 0.1171, 0.538], ["Ge", "8a", 0, 0, 0.2536], ["S", "16b", 0.0502, 0.4251, 0.5806], ["S", "16b", 0.0643, 0.3612, 0.0689], ["S", "16b", 0.1109, 0.2735, 0.6763]], "relaxed_in": "r²SCAN", "starting_structure": "a measured one from the Crystallography Open Database"}, "values": {"largest_r_pm_per_V": 1.42, "largest_n3r_pm_per_V": 12.2, "largest_n3r_over_the_permittivity_along_the_field_pm_per_V": 1.59, "of_the_largest_r": {"light_polarised": "at θ = 47° from z and φ = 0° from x", "field": "at θ = 78° from z and φ = 0° from x", "electrons_part_pm_per_V": 1.25, "ions_part_pm_per_V": 0.18, "clamped_permittivity_along_the_field": 7.72, "vibrations_that_give_most": [{"frequency_cm-1": 125, "part_pm_per_V": 0.56, "kinetic_energy": "58% on S and 33% on Ga"}, {"frequency_cm-1": 345, "part_pm_per_V": -0.43, "kinetic_energy": "78% on S and 22% on Ga"}]}, "r_pm_per_V": {"r51": -1.39, "r13": -0.7, "r23": 0.49, "r42": 0.44, "r33": 0.15}, "electrons_parts_pm_per_V": {"r51": -1.11, "r13": -1.01, "r23": 0.65, "r42": 0.73, "r33": -0.46}, "ions_parts_pm_per_V": {"r51": -0.28, "r13": 0.31, "r23": -0.16, "r42": -0.29, "r33": 0.61}, "refractive_indices_for_light_polarised": {"along a": 2.089, "along b": 2.116, "along c": 1.994}}, "ground_state": {"method": "r²SCAN", "program": "dft", "energy_above_hull_meV_per_atom": 0, "magnetic_order": "none"}, "notes_on_the_results": {"notes": ["The electrons' response keeps r²SCAN's own gap, which is about 3.3 eV on its k-mesh, though a mesh can miss the band edges. The cell is clamped, as above its acoustic resonances, so the part that a piezoelectric strain adds is left out.", "The product n³r is largest for about the same light and field as r.", "The ratio of n³r to the clamped permittivity along the field is largest for about the same light and field as n³r. That permittivity is 7.61."]}, "run_times": {"this_property": ["r²SCAN DFPT Raman tensors and χ⁽²⁾ with their ground state (22 atoms, 9 k-points, 18-point k-mesh for the density and further k-points of its own for the field's response): 11 s on one H100 GPU.", "r²SCAN DFPT Γ-point phonons, permittivity and Born charges with their ground state (22 atoms, 21 k-points, further k-points of its own for the field's response): 5.7 min on 4 vCPUs (AMD EPYC).", "Together these used 23 vCPU-minutes and 11 s of an H100."]}}